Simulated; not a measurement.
{"material": "Tl(0001) on C-ended WC(0001) (tungsten carbide structure)", "family": "metal films on conducting carbides and nitrides", "design": {"metal": "Tl(0001)", "substrate": "WC(0001):C"}, "interface": "Tl(0001) on C-ended WC(0001) (tungsten carbide structure)", "metal_structure": "hcp", "model": "A clean film on a clean face, at 0 K. It is strained to a common cell with at least six of its atoms to a layer, and never to a smaller one or a multiple of that, even where the two lattices match, so it usually meets the face at many different sites. The work of adhesion is the work to part them, or twice the metal's surface energy if that is less. The contact angle follows from it by the Young–Dupré equation.", "method": "r²SCAN+rVV10 with PAW at 450 eV, in the DFT code. The learned potential PET-MAD searched for the face's reconstruction and the film's placing, and DFT relaxed the lowest that it found, with the ceramic's lower half held and the film's outer layers rigid. There is no dipole correction. Each material's crystal and surface energy, and an insulator's band edges, were calculated once beforehand, and aren't among this design's timed runs.", "check_against_measurements": {"summary": "The work of adhesion was compared with published wetting, mostly read at second hand (Samsonov 1980, Xiao 1996, Nicholas 1998, Frage 2002, and others). Nearly all is of liquid drops, whose works were divided by 0.78, the median ratio of the liquids' measured tensions to the calculated surface energies. Only six pairs on these crystals were scored, too few for a verdict. Changes between Ag, Cu, Co and Ni on TiN were 0.89 J/m² off, against 1.68 for predicting none. The one change of substrate was 2.7 J/m² off, against a single doubtful angle for Co on ZrN, so the least change is supported only for a change of metal. On TiN and TiC, Ag, Cu, Co and Sn came out 0.5 to 1.2 J/m² too high. Pairs that reacted in the laboratory or were disputed were left out, though some are allowed here, such as Co on TiC. The angle was not scored, and the height is unchecked. Those six are all on the rock salt structure. Two that were found later, Cu on Mo₂C and Ag on Ti₂SnC, were missed by 0.1 and 0.2 J/m². The second was calculated to wet fully, so its value is just twice silver's surface energy. The other structures are unchecked, as are films of Sb, Bi and compounds.", "properties": {"work of adhesion": {"bar": "missed, with an error in a change of 1.30 J/m² where at most 0.45 was allowed, on 4 independent changes where 8 were needed", "least_change_taken_as_resolved": "1.5 J/m²"}}}, "work_of_adhesion_J_per_m2": 0.94, "work_to_part_J_per_m2": 2.03, "work_to_part_before_sides_relax_J_per_m2": 2.31, "work_to_part_by_PET_MAD_J_per_m2": 2.39, "given_back_as_sides_relax_J_per_m2": {"film": 0.13, "ceramic": 0.15}, "contact_angle_degrees": 0, "metal_surface_energy_J_per_m2": 0.47, "ceramic_surface_energy_mean_of_both_faces_J_per_m2": 5.39, "first_layer_above_highest_ceramic_atom_angstrom": 1.99, "first_layer_to_nearest_ceramic_atom": {"Tl–W": {"least_angstrom": 3.16, "mean_angstrom": 3.31, "film_atoms": 9, "film_atoms_near_the_least": 9, "near_means_within_angstrom": 0.35}, "Tl–C": {"least_angstrom": 2.3, "mean_angstrom": 2.4, "film_atoms": 9, "film_atoms_near_the_least": 9, "near_means_within_angstrom": 0.35}}, "in_the_top_angstrom_of_a_cell_of_the_bare_face": "1 C", "area_angstrom2": 95.1, "film_principal_strains": [0.0013, 0.0013], "angle_as_laid_between_film_shortest_in_plane_bond_and_face_shortest_repeat_degrees": 13.9, "k_mesh": [3, 3, 1], "structure_relaxed_by_PET_MAD": {"cell_angstrom": [[-7.267, -7.552, 0.0], [2.907, -10.069, 0.0], [0.0, 0.0, 28.63]], "elements": ["W", "W", "W", "W", "W", "W", "W", "W", "W", "W", "W", "W", "W", "C", "C", "C", "C", "C", "C", "C", "C", "C", "C", "C", "C", "C", "W", "W", "W", "W", "W", "W", "W", "W", "W", "W", "W", "W", "W", "C", "C", "C", "C", "C", "C", "C", "C", "C", "C", "C", "C", "C", "W", "W", "W", "W", "W", "W", "W", "W", "W", "W", "W", "W", "W", "C", "C", "C", "C", "C", "C", "C", "C", "C", "C", "C", "C", "C", "Tl", "Tl", "Tl", "Tl", "Tl", "Tl", "Tl", "Tl", "Tl", "Tl", "Tl", "Tl", "Tl", "Tl", "Tl", "Tl", "Tl", "Tl", "Tl", "Tl", "Tl", "Tl", "Tl", "Tl", "Tl", "Tl", "Tl", "Tl", "Tl", "Tl", "Tl", "Tl", "Tl", "Tl", "Tl", "Tl"], "positions_angstrom": [[-2.907, -15.104, 5.5], [-4.36, -12.587, 5.5], [-5.814, -10.07, 5.5], [-1.454, -12.587, 5.5], [-2.907, -10.07, 5.5], [-4.36, -7.552, 5.5], [-0.0, -10.07, 5.5], [-1.454, -7.552, 5.5], [-2.907, -5.035, 5.5], [1.453, -7.552, 5.5], [-0.0, -5.035, 5.5], [-1.454, -2.518, 5.5], [-0.0, -0.0, 5.5], [-2.907, -13.426, 6.859], [-4.36, -10.908, 6.859], [-5.814, -8.391, 6.859], [-1.454, -10.908, 6.859], [-2.907, -8.391, 6.859], [-4.36, -5.874, 6.859], [-0.0, -8.391, 6.859], [-1.454, -5.874, 6.859], [-2.907, -3.357, 6.859], [1.453, -5.874, 6.859], [-0.0, -3.357, 6.859], [1.453, -10.908, 6.859], [-4.36, -15.943, 6.859], [-2.907, -15.104, 8.296], [-4.36, -12.586, 8.296], [-5.813, -10.069, 8.296], [-1.453, -12.586, 8.296], [-2.907, -10.069, 8.296], [-4.36, -7.552, 8.296], [0.0, -10.069, 8.296], [-1.453, -7.552, 8.296], [-2.907, -5.034, 8.296], [1.453, -7.552, 8.296], [0.0, -5.034, 8.296], [-1.453, -2.517, 8.296], [0.0, 0.0, 8.296], [-2.904, -13.422, 9.668], [-4.355, -10.908, 9.666], [-5.815, -8.391, 9.658], [-1.449, -10.909, 9.672], [-2.903, -8.392, 9.658], [-4.359, -5.87, 9.658], [0.002, -8.394, 9.668], [-1.453, -5.869, 9.665], [-2.906, -3.352, 9.671], [1.454, -5.873, 9.669], [-0.002, -3.354, 9.668], [1.452, -10.909, 9.672], [-4.362, -15.945, 9.666], [-2.903, -15.102, 11.188], [-4.355, -12.584, 11.198], [-5.811, -10.064, 11.189], [-1.445, -12.586, 11.192], [-2.896, -10.071, 11.191], [-4.358, -7.55, 11.181], [0.001, -10.073, 11.193], [-1.452, -7.553, 11.188], [-2.904, -5.026, 11.19], [1.455, -7.553, 11.198], [0.002, -5.032, 11.199], [-1.453, -2.511, 11.192], [2.902, -10.072, 11.19], [-2.914, -13.429, 12.389], [-4.343, -10.898, 12.382], [-5.79, -8.401, 12.357], [-1.451, -10.898, 12.41], [-2.899, -8.367, 12.355], [-4.375, -5.878, 12.353], [0.006, -8.375, 12.393], [-1.461, -5.863, 12.376], [-2.91, -3.361, 12.407], [1.46, -5.871, 12.398], [0.015, -3.36, 12.392], [1.467, -10.909, 12.412], [-4.354, -15.955, 12.38], [-7.656, -14.177, 14.36], [-8.701, -10.439, 14.343], [-7.028, -17.398, 14.342], [-5.601, -11.515, 14.344], [-6.571, -7.767, 14.418], [-4.326, -14.601, 14.351], [-10.442, -16.845, 14.426], [-10.804, -13.139, 14.45], [-9.106, -19.994, 14.348], [-8.306, -15.969, 17.522], [-9.251, -12.61, 17.499], [-7.333, -19.321, 17.519], [-5.871, -13.449, 17.471], [-6.851, -10.089, 17.518], [-4.919, -16.796, 17.487], [-10.729, -18.493, 17.484], [-11.697, -15.13, 17.594], [-9.745, -21.843, 17.532], [-7.838, -14.026, 20.371], [-8.807, -10.67, 20.371], [-6.869, -17.383, 20.371], [-5.416, -11.509, 20.371], [-6.385, -8.153, 20.371], [-4.447, -14.865, 20.371], [-10.26, -16.544, 20.371], [-11.229, -13.187, 20.371], [-9.291, -19.9, 20.371], [-8.322, -15.984, 23.13], [-9.291, -12.628, 23.13], [-7.354, -19.34, 23.13], [-5.9, -13.467, 23.13], [-6.869, -10.11, 23.13], [-4.931, -16.823, 23.13], [-10.745, -18.501, 23.13], [-11.714, -15.145, 23.13], [-9.776, -21.858, 23.13]]}, "structure_relaxed_by_DFT": {"cell_angstrom": [[-7.267, -7.552, 0.0], [2.907, -10.069, 0.0], [0.0, 0.0, 28.63]], "elements": ["W", "W", "W", "W", "W", "W", "W", "W", "W", "W", "W", "W", "W", "C", "C", "C", "C", "C", "C", "C", "C", "C", "C", "C", "C", "C", "W", "W", "W", "W", "W", "W", "W", "W", "W", "W", "W", "W", "W", "C", "C", "C", "C", "C", "C", "C", "C", "C", "C", "C", "C", "C", "W", "W", "W", "W", "W", "W", "W", "W", "W", "W", "W", "W", "W", "C", "C", "C", "C", "C", "C", "C", "C", "C", "C", "C", "C", "C", "Tl", "Tl", "Tl", "Tl", "Tl", "Tl", "Tl", "Tl", "Tl", "Tl", "Tl", "Tl", "Tl", "Tl", "Tl", "Tl", "Tl", "Tl", "Tl", "Tl", "Tl", "Tl", "Tl", "Tl", "Tl", "Tl", "Tl", "Tl", "Tl", "Tl", "Tl", "Tl", "Tl", "Tl", "Tl", "Tl"], "positions_angstrom": [[-2.907, -15.104, 5.5], [-4.36, -12.587, 5.5], [-5.814, -10.07, 5.5], [-1.454, -12.587, 5.5], [-2.907, -10.07, 5.5], [-4.36, -7.552, 5.5], [-0.0, -10.07, 5.5], [-1.454, -7.552, 5.5], [-2.907, -5.035, 5.5], [1.453, -7.552, 5.5], [-0.0, -5.035, 5.5], [-1.454, -2.518, 5.5], [-0.0, -0.0, 5.5], [-2.907, -13.426, 6.859], [-4.36, -10.908, 6.859], [-5.814, -8.391, 6.859], [-1.454, -10.908, 6.859], [-2.907, -8.391, 6.859], [-4.36, -5.874, 6.859], [-0.0, -8.391, 6.859], [-1.454, -5.874, 6.859], [-2.907, -3.357, 6.859], [1.453, -5.874, 6.859], [-0.0, -3.357, 6.859], [1.453, -10.908, 6.859], [-4.36, -15.943, 6.859], [-2.907, -15.104, 8.296], [-4.36, -12.586, 8.296], [-5.813, -10.069, 8.296], [-1.453, -12.586, 8.296], [-2.907, -10.069, 8.296], [-4.36, -7.552, 8.296], [0.0, -10.069, 8.296], [-1.453, -7.552, 8.296], [-2.907, -5.034, 8.296], [1.453, -7.552, 8.296], [0.0, -5.034, 8.296], [-1.453, -2.517, 8.296], [0.0, 0.0, 8.296], [-2.905, -13.422, 9.666], [-4.358, -10.911, 9.665], [-5.817, -8.392, 9.664], [-1.45, -10.911, 9.668], [-2.904, -8.393, 9.664], [-4.359, -5.87, 9.664], [0.002, -8.394, 9.666], [-1.452, -5.871, 9.664], [-2.905, -3.352, 9.668], [1.454, -5.873, 9.663], [-0.003, -3.356, 9.665], [1.45, -10.909, 9.668], [-4.363, -15.942, 9.665], [-2.908, -15.1, 11.167], [-4.358, -12.583, 11.175], [-5.815, -10.071, 11.168], [-1.452, -12.58, 11.174], [-2.895, -10.067, 11.169], [-4.36, -7.552, 11.166], [0.005, -10.072, 11.173], [-1.45, -7.552, 11.168], [-2.913, -5.026, 11.168], [1.456, -7.554, 11.175], [-0.003, -5.034, 11.174], [-1.458, -2.519, 11.173], [2.903, -10.079, 11.168], [-2.916, -13.433, 12.333], [-4.336, -10.89, 12.322], [-5.787, -8.407, 12.317], [-1.45, -10.892, 12.352], [-2.904, -8.36, 12.316], [-4.386, -5.886, 12.317], [-0.0, -8.378, 12.334], [-1.478, -5.861, 12.32], [-2.922, -3.362, 12.352], [1.454, -5.873, 12.331], [0.012, -3.36, 12.332], [1.467, -10.917, 12.353], [-4.355, -15.971, 12.321], [-7.658, -14.201, 14.3], [-8.704, -10.422, 14.319], [-6.998, -17.429, 14.318], [-5.578, -11.465, 14.294], [-6.547, -7.79, 14.401], [-4.255, -14.624, 14.297], [-10.36, -16.857, 14.407], [-10.767, -13.112, 14.411], [-9.05, -19.99, 14.32], [-8.316, -16.001, 17.36], [-9.242, -12.638, 17.342], [-7.346, -19.339, 17.319], [-5.891, -13.462, 17.336], [-6.877, -10.098, 17.354], [-4.933, -16.781, 17.332], [-10.769, -18.518, 17.335], [-11.71, -15.139, 17.392], [-9.752, -21.84, 17.366], [-7.831, -14.02, 20.103], [-8.8, -10.664, 20.103], [-6.862, -17.376, 20.103], [-5.408, -11.503, 20.103], [-6.377, -8.146, 20.103], [-4.44, -14.859, 20.103], [-10.253, -16.537, 20.103], [-11.222, -13.181, 20.103], [-9.284, -19.894, 20.103], [-8.315, -15.978, 22.861], [-9.284, -12.622, 22.861], [-7.346, -19.334, 22.861], [-5.893, -13.461, 22.861], [-6.862, -10.104, 22.861], [-4.924, -16.817, 22.861], [-10.737, -18.495, 22.861], [-11.706, -15.139, 22.861], [-9.768, -21.852, 22.861]]}, "work_of_adhesion_is_capped": "The calculated work to part is larger than the metal's own work of cohesion, so the work of adhesion is the latter. The work to part is the interface's, and a margin of under about 0.1 J/m² doesn't settle which would break first.", "run_times": ["search of a film's placings with PET-MAD (114 atoms): 74 s on 16 vCPUs (AMD EPYC).", "r²SCAN+rVV10 relaxation of a slab, 5 runs (36 to 114 atoms): 90 to 476 s each on 16 vCPUs (AMD EPYC, Intel Xeon)."]}